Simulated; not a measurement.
{"film": "amorphous In–Ga–Zn oxide (In:Ga:Zn = 1:1:2)", "defect": "one added H", "method": "Plane-wave PAW DFT in VASP 6.6.1, with the potentials In_d, Ga_d_GW, Zn, O and H, at 450 eV, in a periodic amorphous cell of about 72 metal atoms, made self-consistent at the one k-point (¼, ¼, ¼). Each run begins with a rough one in PBEsol, which in a charged cell gives a BRMIX warning, as it starts from neutral atoms. Every run is a single point at a structure that r²SCAN relaxed in our DFT code, in a cell that a learned potential had quenched. A defect's structure is a minimum from a search about one site. It needn't be the lowest there, nor its charge the stable one. The cell has one defect for about 100 O, and a uniform background cancels any charge. Its O are matched to the perfect film's by the least movement, which also names any vacant site, and a distance from the defect is from the nearest of that site and its H. r²SCAN and LAK are meta-GGAs, and HSE06 is a screened hybrid. A quadrupole coupling, as NMR sees it, is C_Q = eQV_zz/h, where V_zz is the largest principal value in size of the electric field gradient at the nucleus, with the atoms at rest and no spin. η is that tensor's asymmetry, from 0 to 1, and near 1 the sign of C_Q means little. Q is 2.85783 for ²H, −25.58 for ¹⁷O, 772 for ¹¹⁵In, 107 for ⁷¹Ga and 122 for ⁶⁷Zn, in mb (Pyykkö, Mol. Phys. 116, 1328, 2018), the last good to 8%. The cores are frozen, so their polarisation is left out. The atoms described are any H, any hydroxyl's O, the nearest metal to any H on metal and, where electrons are trapped, the nearby metal or pair of metals whose spheres gain most s electrons in r²SCAN. Beside an H, those must also match the metals that hold the electrons in our DFT code. If that leaves no O or no metal, the most changed one is added, which is that within 4 Å whose 1s level the defect moves most, up or down. In, Ga and Zn count as bonded to O within 2.65, 2.35 and 2.5 Å, and to H within 2.45, 2.2 and 2.25, and H to O within 1.3.", "film's_making": "The film is modelled by 8 cubic, periodic and stoichiometric cells of 162 atoms, with no surface and no hydrogen of their own. A learned potential cooled each from a melt, at 30 K/ps from 1,900 to 700 K, at no pressure. Most compositions were cooled more slowly, but those like this one then tend to crystallise. r²SCAN relaxed the cells to zero pressure, though a cube keeps a shear stress of about 1 GPa, and aged them: it put a vacancy (neutral, and +2) or a proton at each O, or a hydride beside each metal atom, relaxed, undid that and relaxed again, and kept any form that was over 0.04 eV lower with no O–O or metal–metal bond. A wider search can still find lower ones. A sputtered or ALD film isn't made so, and its structure may differ.", "known_errors": "Against PySCF's r²SCAN with all electrons in 11 small molecules, the gradients at In, Ga and Zn were on average 10 to 12% too small with the usual potentials, and 2 to 4% with semicore ones, which free the next s and p shells. With either they were about 4% too small at O, and 3% too large at H. In four cells of amorphous InGaZnO₄, semicore potentials raised In's by 10%, Ga's by 9% and Zn's by 4%. No value here is corrected for that. In five defects' cells with the usual potentials, a cutoff of 600 eV or four k-points moved an element's in r²SCAN by under 1% on average. No larger cell was tried, and no second code has repeated a film.", "lab_check": "Against seven measured couplings of Zn, Ga and O in crystalline oxides and hydroxides, r²SCAN's median miss was 20%, which misses our bar of 15%, LAK's 20% and HSE06's 18%. r²SCAN's were 20 to 26% too small at three Ga, 43% at the one Zn, and up to 17% too large at three O. With semicore potentials, which we tried afterwards, its median miss was 18%. We found none at In or H, or in a film.", "series": "Quadrupole couplings: added H atoms in amorphous In–Ga–Zn oxide (In:Ga:Zn = 1:1:2)", "cell": {"name": "cell 6, site 156", "atoms_with_no_defect": "In18 Ga18 Zn36 O90", "side_Å": 12.8, "film's_density_g/cm³": 5.67}, "charge": "−1", "hydrogen_is": "a hydroxyl", "atoms_within_4_Å_of_the_defect_or_described_below,_by_their_numbers_in_this_cell,_xyz_in_Å": "H 162: 0.00 0.00 0.00; O 129: 0.31 0.15 0.92; O 147: -0.62 -0.53 -1.76; Zn 46: 0.89 -1.58 1.60; Ga 22: 1.61 1.71 1.04; Ga 19: -1.43 1.13 -2.01; O 144: 0.44 2.73 -0.02; O 112: 2.80 0.37 0.20; O 98: -2.31 1.71 -0.51; Zn 40: -1.35 2.51 0.92; Ga 25: 2.63 -0.94 -1.09; O 110: 2.02 -2.36 0.07; In 8: -1.66 0.40 2.62; O 75: -0.80 -1.59 2.63; Ga 26: -1.49 -2.17 -1.82; O 95: 2.12 -0.41 -2.69; O 151: -0.83 -3.39 -0.68; O 156: -0.08 2.08 -2.89; Zn 63: 0.50 -0.92 -3.52; Ga 35: 0.98 3.09 -1.75; O 88: 1.58 1.78 2.90", "about_this_form": ["Its H is bonded as at charge +1, and metals nearby trap the two further electrons. Except in Ga-rich films with no In, such forms nearly always lie over their site's form at +1 in HSE06, even with the Fermi level at the conduction edge."], "nuclei": [{"nucleus": "²H of atom 162", "is": "a hydroxyl's H", "neighbours_(and_how_many_O_each_metal_has)": "nearest O at 0.981 and 1.94 Å; its O has Zn at 1.95 Å (4 O), Ga at 2.04 Å (5 O), In at 2.62 Å (4 O)", "C_Q_MHz": {"r²SCAN": 0.246, "LAK": 0.246, "HSE06": 0.248}, "η": {"r²SCAN": 0.05, "LAK": 0.05, "HSE06": 0.05}}, {"nucleus": "¹⁷O of atom 129", "is": "a hydroxyl's O", "neighbours_(and_how_many_O_each_metal_has)": "Zn at 1.95 Å (4 O), Ga at 2.04 Å (5 O), In at 2.62 Å (4 O); H at 0.981 Å", "from_the_defect_Å": 0.98, "in_the_perfect_film": "Zn at 1.93 Å (4 O), In at 2.13 Å (6 O), Zn at 2.15 Å (5 O), In at 2.45 Å (5 O)", "moved_from_there_Å": 3.17, "in_the_perfect_film_in_r²SCAN": {"C_Q_MHz": -3.45, "η": 0.81}, "C_Q_MHz": {"r²SCAN": -5.94, "LAK": -6.24, "HSE06": -6.02}, "η": {"r²SCAN": 0.74, "LAK": 0.68, "HSE06": 0.75}}, {"nucleus": "¹¹⁵In of atom 8", "is": "a metal with a share of the trapped electrons", "neighbours": "O at 2.16, 2.23, 2.34 and 2.62 Å; nearest metal Zn at 2.73 Å", "from_the_defect_Å": 3.13, "in_the_perfect_film": "O at 2.12, 2.13, 2.15, 2.21, 2.34 and 2.35 Å; nearest metal Zn at 2.96 Å", "moved_from_there_Å": 1.01, "s_electrons_gained_in_r²SCAN": 0.23, "in_the_perfect_film_in_r²SCAN": {"C_Q_MHz": -222, "η": 0.58}, "C_Q_MHz": {"r²SCAN": -407, "LAK": -414, "HSE06": -430}, "η": {"r²SCAN": 0.29, "LAK": 0.28, "HSE06": 0.29}}], "other_atoms_within_4_Å": {"columns": "the atom (and its neighbours), its distance from the defect in Å, C_Q in MHz in the perfect film in r²SCAN, the same here in r²SCAN, LAK and HSE06, and η here in r²SCAN", "rows": ["O 147 (Ga2Zn) 1.94 -4.05 -3.60 -3.38 -3.76 0.24", "Zn 46 (4 O) 2.42 31.5 47.3 48.2 47.5 0.32", "Ga 22 (5 O, was 4 O) 2.57 20.6 11.3 11.3 11.9 0.34", "Ga 19 (4 O) 2.71 -10.6 -10.6 -10.7 -11.2 0.82", "O 144 (Ga2Zn) 2.77 5.14 5.40 5.04 5.60 0.75", "O 112 (InGa2Zn, was Ga2Zn2) 2.83 -1.61 3.46 3.37 3.46 0.84", "O 98 (GaZn2) 2.92 4.58 4.49 4.09 4.77 0.91", "Zn 40 (3 O, was 4 O) 2.99 -20.7 -13.1 -12.7 -13.1 0.49", "Ga 25 (4 O) 3.00 -33.4 -28.5 -28.6 -29.9 0.76", "O 110 (Ga2Zn2) 3.11 2.17 1.88 1.82 1.99 0.49", "O 75 (In2Zn2) 3.18 2.33 -2.05 -2.09 2.00 0.93", "Ga 26 (4 O) 3.20 14.5 14.4 14.3 15.0 0.37", "O 95 (GaZn2) 3.45 6.13 5.86 5.49 6.03 0.66", "O 151 (GaZn2, was InGaZn2) 3.55 -2.88 3.58 3.31 3.75 0.89", "O 156 (Ga2Zn) 3.56 5.68 5.39 5.12 5.51 0.15", "Zn 63 (4 O, was 5 O) 3.67 -23.1 -29.4 -29.8 -30.7 0.60", "Ga 35 (4 O) 3.68 6.2 9.2 9.3 9.7 0.56", "O 88 (GaZn2) 3.76 4.36 4.73 4.29 4.95 0.67"]}, "run_times": ["r²SCAN ground state, with core levels and field gradients, in VASP, 2 runs (162 to 163 atoms): 575 to 620 s each on 16 vCPUs (AMD EPYC).", "LAK ground state, with core levels and field gradients, in VASP (163 atoms): 856 s on 16 vCPUs (AMD EPYC).", "HSE06 ground state, with core levels and field gradients, in VASP (163 atoms): 2,485 s on 16 vCPUs (Intel Xeon)."]}